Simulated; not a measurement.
{"formula": "EuB2O4", "space_group": "Pbcn", "property": "magnetic ordering temperature, exchange couplings and magnons", "method": {"name": "r²SCAN+U (U = 5.4 eV on Eu) linear response, with a classical Monte Carlo", "program": "The DFT code and UppASD 6.0.2", "known_error": "It gave 0.5 to 2.9 times the measured one, and came within a quarter for none."}, "notes": ["These values belong to the calculated collinear order, which may well not be the real one, and another order would have others.", "The spins are turned slightly, with all the electrons free to relax, and the energy is mapped on E = −Σ J e·e over pairs of unit vectors, so a positive J favours parallel spins.", "The Curie–Weiss temperature is much rougher than an ordering temperature, and can have the wrong sign where couplings compete.", "A coupling's neighbours are the number of such pairs that an atom of its first site has, on average.", "With the same couplings, quantum spins S would have mean-field and Curie–Weiss temperatures (S + 1)/S times as large as these classical ones.", "The model leaves out the spins' dipolar energy, which matters where they order at a few kelvin.", "With a U the couplings and magnons may still be too strong. Classical spins order too low, which can hide that in the temperature.", "The remaining notes are on the crystal's structure and ground state.", "r²SCAN can make the volume of a compound of divalent Eu 5% too small.", "r²SCAN puts europium's filled 4f states too high, so the real gap may be much wider than r²SCAN's.", "r²SCAN can choose the wrong magnetic order, or give one to a crystal that really has none."], "caution": "The crystal's structure or ground state is in some doubt; see the notes after the results.", "values": {"curie_temperature_K": 4.0, "mean_field_temperature_K": 7.0, "curie_weiss_temperature_K": 7.0, "model_keeps_the_order": true, "magnon_bandwidth_meV": 1.0, "spin_wave_stiffness_meV_Å2": 0.93, "exchange_stiffness_pJ_per_m": 0.03, "mean_spins_with_what_they_induce_μB": {"Eu": 7.0}, "chief_couplings": [{"pair": "Eu–Eu", "distance_Å": 3.86, "neighbours": 2, "J_meV": 0.48}, {"pair": "Eu–Eu", "distance_Å": 3.98, "neighbours": 2, "J_meV": 0.39}]}, "structure": {"cell": {"a": 12.044, "b": 4.34, "c": 6.533}, "sites": [["Eu", "4c", 0, 0.2373, 0.25], ["B", "8d", 0.1944, 0.3281, 0.6271], ["O", "8d", 0.0911, 0.2329, 0.5949], ["O", "8d", 0.2111, 0.3525, 0.1479]], "relaxed_in": "r²SCAN", "starting_structure": "a measured one from the Crystallography Open Database"}, "ground_state": {"method": "r²SCAN", "program": "dft", "energy_above_hull_meV_per_atom": 11, "magnetic_order": "ferromagnetic", "kind_of_order_is_decided_in_this_method": false}, "notes_on_the_results": {"notes": ["Europium's couplings are weak, so they can be sensitive to the PAW data, to the U, and to the orbitals on which that acts, which here are orthogonalised pseudo-atomic ones.", "In this calculation it is an insulator.", "All of one atom's couplings add up to: Eu +1.81 meV. The model fades them out between 7 and 14 Å, and each sum is of the faded ones, though the chief couplings are given whole.", "In the model this order is stable against every small turn, so no spiral, canting or other order lies lower.", "The magnons are from linear spin-wave theory without anisotropy. Their stiffness is the geometric mean of three principal values that run from 0.25 to 2.7 meV Å².", "The response is on a k-mesh of 64 points, with a smearing of 0.05 eV.", "The remaining notes are on the crystal's structure and ground state.", "Going by its formulas, the lowest mixture of competing phases holds more trivalent Eu than the crystal does. r²SCAN binds that ion too weakly, and so puts the crystal too low against that mixture.", "The magnetic order is undecided, since the lowest states are too close to rank with confidence.", "The gap depends on the order: in r²SCAN and on the same k-points, another state, with opposed spins and no net moment, has a gap that is 0.09 eV wider."]}, "run_times": {"this_property": ["r²SCAN+U single point (28 atoms, 48 k-points, spin-polarised, light settings): 13 s on 16 vCPUs (AMD EPYC).", "r²SCAN+U single point with exchange couplings (28 atoms, 64 k-points, spin-polarised): 8.0 min on 8 vCPUs (Intel Xeon).", "UppASD, classical Heisenberg Monte Carlo temperature scan with the model's ground state and spin waves (4 spins and 240 couplings per cell, supercells of some thousands of spins): 2.2 min on 2 vCPUs (AMD EPYC).", "Together these used 71 vCPU-minutes."]}}